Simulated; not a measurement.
{"guest": "Sb", "face": "Rh(111)", "about": "Sb in place of Rh, from the face inwards. That bears on whether it gathers at the face of a growing film of Rh, or is buried in it. The face was cut from the crystal with a = 3.81 Å. In r²SCAN+rVV10 a thinner clean slab has a lower magnetic state, which isn't used.", "method": "Plane-wave PAW DFT in VASP 6.6.1, with its usual datasets at 450 eV. rev-vdW-DF2 made the structures, from the proposals of the learned potential PET-MAD. RPBE, BEEF-vdW and r²SCAN+rVV10 are single points on those, with all lengths scaled to each one's own lattice. The face is an ideal one, in a small cell with no other defect, and energies are electronic unless they say otherwise. The slab is Rh54, 10.9 Å thick with its lowest 18 atoms held, in a cell of 0.56 nm² by 24.5 Å. Its k-mesh is 3×3 for structures and 4×4 shifted for energies, which are extrapolated from a Gaussian smearing of 0.2 eV, and have a dipole correction. The slab's runs have no spin, and each state was tested for a magnet from one start in rev-vdW-DF2. Against rev-vdW-DF2's, lengths are +1.2% in RPBE, +1.2% in BEEF-vdW, -0.3% in r²SCAN+rVV10. The guest is counted from SbH3 less 3/2 H2, in the gas, and the atom that it replaces from solid Rh.", "search": "One Rh atom was replaced in each of 3 of its planes. At each site, PET-MAD relaxed 32 starts up to 1.5 Å off the site, and DFT the lowest one or two that stayed within 2.4 Å of it and left the other atoms on theirs. Any structure in which whole planes of the film had slid was set aside, even if lower, since these values are for the unfaulted film. The guest may be lower between the atoms, on top of the face, or where a neighbour has filled the site, none of which is sought here, and nor is any barrier.", "known_errors": ["Our check against measurements, mostly quoted ones, had only lone atoms in pure metals, with no halogen and only two on a lattice site. It added the interstitials' zero-point energies. For the deepest H's energy against the enthalpy of solution in the bulk, in 14 cases (H), rev-vdW-DF2 was off by a mean 0.11 eV (24% of their mean size), and by 21% in the changes between them, which met our mark. The first figure is 42% in RPBE, 52% in BEEF-vdW and 23% in r²SCAN+rVV10. For the face's state against the deepest, beside the enthalpy of segregation, in 15 cases (C, S, Si and H), rev-vdW-DF2 was off by a mean 0.29 eV (23% of their mean size), and by 56% in the changes between them, which missed our mark. The first figure is 25% in RPBE, 25% in BEEF-vdW and 30% in r²SCAN+rVV10. Those on a lattice site were off by 0.70 eV (50%) and 0.75 eV (79%), against measurements that we had marked beforehand as weak.", "In random samples, the differences between a case's states and tops moved by a mean 0.01 eV (1% of their mean size) and at most 0.10 eV, in 174 cases, with two more k-points each way in rev-vdW-DF2. Lone atoms' formation energies then moved by a mean 0.01 eV (1% of their mean size) and at most 0.14 eV, in 171 cases. The Bader charges' grid wasn't tested.", "Our DFT code, a second code with its own datasets, differed on the energies between states and tops by a mean 0.02 eV (1% of their mean size) and at most 0.14 eV, in 122 cases, and in r²SCAN+rVV10 by a mean 0.02 eV (1% of their mean size) and at most 0.15 eV, in 122 cases. It didn't repeat the formation energies.", "On lattice sites, a larger slab moved those differences in rev-vdW-DF2 by a mean 0.11 eV (13% of their mean size) and at most 0.53 eV, in 18 cases, and the formation energies by a mean 0.09 eV (5% of their mean size) and at most 0.59 eV, in 20 cases.", "Between the atoms, a larger slab moved those differences in rev-vdW-DF2 by a mean 0.08 eV (4% of their mean size) and at most 0.37 eV, in 9 cases, and the formation energies by a mean 0.05 eV (4% of their mean size) and at most 0.20 eV, in 9 cases.", "With three times the starts, on the same potential, 1 of 119 states and 1 of 15 tops were new or over 0.05 eV lower."], "sites": [{"site_under_the_outermost_atoms_Å": 0.0, "the_guest_lies": "in the site", "formation_energy_eV": {"rev-vdW-DF2": -3.4, "RPBE": -2.8, "BEEF-vdW": -3.21, "r²SCAN+rVV10": -3.51, "range": "0.71 eV, 22% of their mean size", "signs": "agree"}, "energy_over_that_at_4.3_Å_eV": {"rev-vdW-DF2": -1.71, "RPBE": -1.51, "BEEF-vdW": -1.44, "r²SCAN+rVV10": -1.74, "range": "0.30 eV, 19% of their mean size", "signs": "agree"}, "in_rev-vdW-DF2": {"move_off_the_site_Å": 0.33, "height_over_the_clean_face's_outermost_atoms_Å": 0.33, "nearest_neighbours_Å": {"Rh": [2.75, 2.75, 2.75, 2.75, 2.75, 2.75, 2.93, 2.93, 2.93]}, "bader_charge_e": 0.47, "largest_move_of_a_film_atom_Å": 0.04, "it_and_its_neighbours_Å": "Sb 0.00 0.00 0.33; Rh -2.73 -0.01 0.01; Rh -1.36 2.37 0.01; Rh 1.36 2.37 0.01; Rh 1.37 -2.36 0.01; Rh 2.73 -0.01 0.01; Rh -1.37 -2.36 0.01; Rh -1.34 0.77 -2.15; Rh 1.34 0.77 -2.15; Rh 0.00 -1.54 -2.15"}}, {"site_under_the_outermost_atoms_Å": 2.2, "the_guest_lies": "in the site", "formation_energy_eV": {"rev-vdW-DF2": -1.91, "RPBE": -1.51, "BEEF-vdW": -1.99, "r²SCAN+rVV10": -2.03, "range": "0.52 eV, 28% of their mean size", "signs": "agree"}, "energy_over_that_at_4.3_Å_eV": {"rev-vdW-DF2": -0.22, "RPBE": -0.22, "BEEF-vdW": -0.22, "r²SCAN+rVV10": -0.26, "range": "0.04 eV, 17% of their mean size", "signs": "agree"}, "in_rev-vdW-DF2": {"move_off_the_site_Å": 0.07, "height_over_the_clean_face's_outermost_atoms_Å": -2.08, "nearest_neighbours_Å": {"Rh": [2.69, 2.69, 2.69, 2.71, 2.71, 2.71, 2.71, 2.71, 2.71, 2.77, 2.77, 2.77]}, "bader_charge_e": 0.84, "largest_move_of_a_film_atom_Å": 0.1, "it_and_its_neighbours_Å": "Sb 0.00 0.00 -2.08; Rh 1.37 -0.79 0.09; Rh -1.37 -0.79 0.10; Rh 0.00 1.58 0.09; Rh -1.35 -2.34 -2.14; Rh -2.71 0.00 -2.14; Rh 1.35 -2.34 -2.14; Rh 2.71 0.00 -2.14; Rh -1.35 2.34 -2.14; Rh 1.35 2.34 -2.14; Rh 0.00 -1.57 -4.36; Rh -1.36 0.79 -4.36; Rh 1.36 0.79 -4.36"}}, {"site_under_the_outermost_atoms_Å": 4.3, "the_guest_lies": "in the site", "formation_energy_eV": {"rev-vdW-DF2": -1.69, "RPBE": -1.29, "BEEF-vdW": -1.78, "r²SCAN+rVV10": -1.77, "range": "0.49 eV, 30% of their mean size", "signs": "agree"}, "in_rev-vdW-DF2": {"move_off_the_site_Å": 0.02, "height_over_the_clean_face's_outermost_atoms_Å": -4.32, "nearest_neighbours_Å": {"Rh": [2.71, 2.71, 2.71, 2.71, 2.71, 2.71, 2.75, 2.75, 2.75, 2.75, 2.75, 2.75]}, "bader_charge_e": 0.74, "largest_move_of_a_film_atom_Å": 0.1, "it_and_its_neighbours_Å": "Sb 0.00 0.00 -4.32; Rh -2.71 0.00 -4.31; Rh -1.36 -2.35 -4.31; Rh 1.36 -2.35 -4.31; Rh -1.36 2.35 -4.31; Rh 1.36 2.35 -4.31; Rh 2.71 0.00 -4.31; Rh 0.00 1.57 -2.06; Rh 1.36 -0.78 -2.06; Rh -1.36 -0.78 -2.06; Rh -1.36 0.79 -6.57; Rh 0.00 -1.58 -6.57; Rh 1.36 0.79 -6.57"}}], "run_times": ["rev-vdW-DF2 single points on a crystal at several volumes in VASP (1 atoms): 361 s on 16 vCPUs (AMD EPYC).", "RPBE single points on a crystal at several volumes in VASP (1 atoms): 28 s on 16 vCPUs (Intel Xeon).", "BEEF-vdW single points on a crystal at several volumes in VASP (1 atoms): 242 s on 16 vCPUs (Intel Xeon).", "r²SCAN+rVV10 single points on a crystal at several volumes in VASP (1 atoms): 82 s on 16 vCPUs (AMD EPYC).", "a search with the learned potential PET-MAD, 4 runs (54 atoms): 40 to 54 s each on 16 vCPUs (AMD EPYC, Intel Xeon).", "rev-vdW-DF2 relaxation of a slab in VASP, with the learned potential PET-MAD choosing the steps, 5 runs (54 atoms): 867 to 1,644 s each on 16 vCPUs (AMD EPYC).", "rev-vdW-DF2 single point on a slab in VASP, with Bader's charges by critic2, 4 runs (54 atoms): 577 to 1,187 s each on 16 vCPUs (AMD EPYC, Intel Xeon).", "RPBE, BEEF-vdW and r²SCAN+rVV10 single points on a slab in VASP, 4 runs (54 atoms): 2,144 to 4,663 s each on 16 vCPUs (AMD EPYC, Intel Xeon).", "rev-vdW-DF2 test for spin in VASP, 4 runs (54 atoms): 2,211 to 7,993 s each on 16 vCPUs (AMD EPYC).", "rev-vdW-DF2 relaxation of a molecule, and its single points in four functionals, in VASP, 2 runs (2 to 4 atoms): 132 to 213 s each on 16 vCPUs (AMD EPYC)."]}